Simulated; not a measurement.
{"property": "hyperfine couplings of a paramagnetic defect, as ESR and ENDOR would see them", "host": "β-Ga₂O₃", "formula": "Ga2O3", "defect": "C on a site of O next to an interstitial Li", "symbol": "C_O–Li_i", "charge": 0, "spin_S": "1/2", "lies_on": "site 2 of O's 3 kinds (4 Ga at a mean 2.01 Å in the crystal)", "method": "Every coupling is calculated by DFT, and not measured, in the plane-wave PAW program VASP 6.6.1 (a patched build), with the tensors as in Szász, Hornos, Marsman and Gali (Phys. Rev. B 88, 075202). Each is under its method's name: the screened hybrid HSE06; DD-PBE0, an unscreened hybrid with a share of 1/ε∞ = 0.265 of exact exchange (with ε∞ from r²SCAN in our DFT code); the meta-GGA r²SCAN; or the GGA PBEsol. With less exact exchange a trapped carrier tends to spread further. The cell has 170 sites, on r²SCAN's lattice from our DFT code, with the Γ point alone, a cutoff of 435 eV and the PAW files C, Ga_d_GW, Li_sv_GW and O. The starting structure and the spin came from an earlier search over sites, shapes and spins, in r²SCAN and HSE06 in our DFT code. HSE06 relaxed it at that spin, aiming at forces under 0.05 eV/Å. Each method was then made self-consistent at that one structure and spin, from HSE06's orbitals. The contact term includes VASP's perturbative term for the core's polarisation at C and O, which VASP finds with a GGA's potential in every method. It leaves out the frozen core's polarisation at Ga. The calculation is scalar-relativistic, with no spin–orbit coupling, and so has no g shift and no orbital term. It has no vibrations either. Nuclear spins, moments and abundances are from EasySpin's table, after Stone (IAEA INDC(NDS)-0658 and 0650).", "lab_check": "For nuclei other than transition-metal guests' own, the method passed its check against 73 measured couplings of 45 centres: HSE06's median error in a coupling's size was 7%, with 65 within 30%. DD-PBE0's was 7%, r²SCAN's 10% and PBEsol's 19%. HSE06's median error in 16 measured quadrupole couplings' sizes was 8%, and 58 of 71 centres had the point group of their source's model. Signs weren't checked, and many of the measured values were read from abstracts or from others' tables. Another 8 measured centres have no finished calculation.", "known_error": "In tests in HSE06 on a few centres, the largest coupling of the atom with the most spin changed by up to 7% in a cell twice as large (5 centres, in SiC, AlN, Si₃N₄ and HfO₂), by up to 3% with a higher cutoff and finer grids (9 centres), and by under 1% when relaxed further (10). In the first two of those tests, weaker couplings changed by up to 11% and 6%. All of those were at the Γ point. For five more centres in smaller cells of InGaZnO₄, In₂O₃ and ZnO, three of them at a mean-value point, the higher cutoff and finer grids changed none by over 4%. In narrower gaps the spin reaches further, and the errors are larger: for Se⁺ in Si, in PBEsol, 512 sites on a mesh changed the nearest Si's coupling by about 20%, and a weaker one by over a factor of two. Each PAW file was tested on a few small radicals or free ions, against all-electron X2C in PySCF in the same functional, with the coupling's operator by our own code. Each isotope below has VASP's error in a for the worst test with s-like spin, and for the worst with pure p or d spin, whose a comes from polarisation alone, where there was such a test. Those errors are percentages of the all-electron HSE06 value, and a positive one lies on the side away from zero. With p or d spin, much of r²SCAN's and PBEsol's difference from HSE06 in a is this error in the core's treatment, so b and the atoms' spins compare the functionals more fairly. The field gradients weren't tested in that way. Quadrupole couplings of B, Zn, Ga, Ge and In may be somewhat off. Searching 61 defects again, with three times the random moves, found a lower state at 7 of their 183 stable charges (4%).", "definitions": "Couplings are for H = S·A·I, with the state's whole spin S, and include the sign of the isotope's magnetic moment. The isotropic part a is the contact term. The axial part b is half of the dipolar principal value of largest size, so an axial tensor has a + 2b along its axis and a − b across it. At g = 2, 28.0 MHz splits a line by 1 mT. Vzz is the electric field gradient's principal value of largest size, and η is |Vxx − Vyy|/|Vzz|. In the methods other than HSE06, b and Vzz are from the principal values whose axes lie nearest to HSE06's. An atom's spin is the net spin, in electrons, of all the space that is nearer to it than to any other atom, so a vacancy's is shared among its neighbours. The parts by angular momentum are those within its PAW sphere, which misses much of a diffuse orbital and can take in some of a neighbour's. Places are in Å from the defect's middle. They and the axes are in the Cartesian frame of the primitive cell below. A small v is a vacancy.", "notes": ["In the search this charge was never the lowest, at any Fermi level in the gap, so it would be seen only out of equilibrium, as after light or irradiation.", "The quadrupole coupling of Li may be somewhat too large. "], "structure_in_HSE06": {"in_words": "One C lies on a 4-fold site of O, with 4 Ga at 1.92 to 2.23 Å and 1 Li at 2.17 Å. One Li lies between the sites, with 3 O at 1.78 to 1.89 Å, 1 C at 2.17 Å and 2 Ga at 2.27 to 2.33 Å. Those two atoms are 2.17 Å apart.", "atoms_as_element_x_y_z_spin": ["C 0.25 -0.05 1.06 0.68", "Li -0.25 0.05 -1.06 0.00", "O 1.32 0.03 -1.89 0.00", "O -1.33 1.56 -0.77 0.00", "O -1.31 -1.50 -0.76 0.02", "Ga 1.84 0.02 -0.03 0.01", "Ga -1.71 0.03 0.69 0.00", "Ga 0.18 -1.42 2.57 0.02", "Ga 0.12 1.53 2.63 0.08", "Ga -1.80 1.59 -2.54 0.00", "Ga -1.79 -1.54 -2.53 0.00"]}, "spin_on_all_atoms_by_element": {"HSE06": {"C": 0.68, "Ga": 0.11, "Li": 0.0, "O": 0.21}, "DD-PBE0": {"C": 0.68, "Ga": 0.11, "Li": 0.0, "O": 0.21}, "r²SCAN": {"C": 0.67, "Ga": 0.1, "Li": 0.0, "O": 0.23}, "PBEsol": {"C": 0.62, "Ga": 0.11, "Li": 0.0, "O": 0.27}}, "isotopes": {"¹³C": {"I": "1/2", "γ/2π_MHz/T": 10.708, "natural_abundance_percent": 1.07, "tests_on_radicals": {"with s-like spin": {"all_electron_a_in_HSE06_MHz": 288, "VASP's_error_percent": {"HSE06": 1, "r²SCAN": 9, "PBEsol": 5}}, "with pure p spin": {"all_electron_a_in_HSE06_MHz": 83.2, "VASP's_error_percent": {"HSE06": 5, "r²SCAN": 40, "PBEsol": 19}}, "VASP's_error_in_b_in_HSE06_percent": 3}}, "⁷Li": {"I": "3/2", "γ/2π_MHz/T": 16.548, "Q_barn": -0.04, "natural_abundance_percent": 92.41, "tests_on_radicals": {"with s-like spin": {"all_electron_a_in_HSE06_MHz": 385, "VASP's_error_percent": {"HSE06": -5, "r²SCAN": -7, "PBEsol": -4}}}}, "⁶⁹Ga": {"I": "3/2", "γ/2π_MHz/T": 10.248, "Q_barn": 0.171, "natural_abundance_percent": 60.108, "tests_on_radicals": {"with s-like spin": {"all_electron_a_in_HSE06_MHz": 1783, "VASP's_error_percent": {"HSE06": -1, "r²SCAN": -3, "PBEsol": 0}}, "with pure p spin": {"all_electron_a_in_HSE06_MHz": -310, "VASP's_error_percent": {"HSE06": 22, "r²SCAN": 31, "PBEsol": 5}}, "VASP's_error_in_b_in_HSE06_percent": -2}}, "¹⁷O": {"I": "5/2", "γ/2π_MHz/T": -5.774, "Q_barn": -0.0256, "natural_abundance_percent": 0.038, "tests_on_radicals": {"with s-like spin": {"all_electron_a_in_HSE06_MHz": -275, "VASP's_error_percent": {"HSE06": 3, "r²SCAN": 15, "PBEsol": 6}}, "with pure p spin": {"all_electron_a_in_HSE06_MHz": -58.8, "VASP's_error_percent": {"HSE06": 5, "r²SCAN": 69, "PBEsol": 19}}, "VASP's_error_in_b_in_HSE06_percent": 2}}}, "about_the_shells": "No symmetry was imposed on the runs. The approximate point group has those of the crystal's operations that keep the nearby atoms within 0.07 Å (0.2 Å in a flexible network, if its bonds match), and the main spins and their couplings within 15%, in HSE06 or on a mesh if one was run. Spins and tensors are averaged over it, since the supercell and its k-point often have less symmetry than the defect. Where they split like nuclei by more than that, the group found is too low. A shell is the nuclei of one element that lie about as far from the defect's middle and whose principal values match within about 5% of the largest, by symmetry or by chance. Its values are their mean, and its place, neighbours and axis are those of one of them. Only the defect's own atoms, those with the most spin and the most strongly coupled are given, and none that lies nearly as close to the defect's image in the next cell. The values are for one frozen structure, whose spin can be gathered on fewer atoms than ESR finds. A real centre that hops or tunnels between like distortions shows their average, and one on another of the host's sites may differ.", "approximate_point_group": "C1", "shells": [{"nucleus": "¹³C", "count": 1, "role": "the defect's own and the one with the most spin in HSE06", "place_Å": "0.25 -0.05 1.06", "neighbours": "4 Ga at 1.92 to 2.23 Å and 1 Li at 2.17 Å", "spin_on_each_atom": {"HSE06": 0.679, "DD-PBE0": 0.682, "r²SCAN": 0.673, "PBEsol": 0.619}, "spin_in_its_sphere_in_HSE06": {"s": 0.018, "p": 0.332}, "isotropic_a_MHz": {"HSE06": 44.5, "DD-PBE0": 44.0, "r²SCAN": 110, "PBEsol": 49.5}, "core's_part_of_a_in_HSE06_MHz": -67.7, "axial_b_MHz": {"HSE06": 59.2, "DD-PBE0": 59.4, "r²SCAN": 60.1, "PBEsol": 53.8}, "principal_values_in_HSE06_MHz": [163, -15.1, -14.4], "axis_of_b_in_HSE06": "0.16 0.94 0.29"}, {"nucleus": "⁷Li", "count": 1, "role": "the defect's own", "place_Å": "-0.25 0.05 -1.06", "from_the_nearest_atom_with_the_most_spin_Å": 2.17, "neighbours": "3 O at 1.78 to 1.89 Å, 1 C at 2.17 Å and 2 Ga at 2.27 to 2.33 Å", "spin_on_each_atom": {"HSE06": 0.004, "DD-PBE0": 0.004, "r²SCAN": 0.002, "PBEsol": 0.003}, "isotropic_a_MHz": {"HSE06": -1.05, "DD-PBE0": -1.04, "PBEsol": -1.11}, "axial_b_MHz": {"HSE06": 1.79, "DD-PBE0": 1.8, "r²SCAN": 1.73, "PBEsol": 1.63}, "principal_values_in_HSE06_MHz": [-3.2, 2.53, -2.48], "axis_of_b_in_HSE06": "0.23 -0.16 0.96", "quadrupole_coupling_eQVzz/h_MHz": {"HSE06": -0.26, "DD-PBE0": -0.26, "r²SCAN": -0.26, "PBEsol": -0.25}, "η_in_HSE06": 0.1}, {"nucleus": "⁶⁹Ga", "count": 1, "place_Å": "0.12 1.53 2.63", "from_the_nearest_atom_with_the_most_spin_Å": 2.23, "neighbours": "5 O at 1.92 to 2.12 Å and 1 C at 2.23 Å", "spin_on_each_atom": {"HSE06": 0.076, "DD-PBE0": 0.076, "r²SCAN": 0.071, "PBEsol": 0.07}, "spin_in_its_sphere_in_HSE06": {"s": 0.018, "p": 0.034, "d": 0.019}, "isotropic_a_MHz": {"HSE06": 313, "DD-PBE0": 315, "r²SCAN": 284, "PBEsol": 309}, "axial_b_MHz": {"HSE06": 28.4, "DD-PBE0": 28.7, "r²SCAN": 27.6, "PBEsol": 25.6}, "principal_values_in_HSE06_MHz": [370, 285, 284], "axis_of_b_in_HSE06": "-0.13 0.59 0.79", "quadrupole_coupling_eQVzz/h_MHz": {"HSE06": -11.0, "DD-PBE0": -11.1, "r²SCAN": -10.6, "PBEsol": -10.5}, "η_in_HSE06": 0.36}, {"nucleus": "⁶⁹Ga", "count": 1, "place_Å": "1.84 0.02 -0.03", "from_the_nearest_atom_with_the_most_spin_Å": 1.92, "neighbours": "3 O at 1.82 to 1.94 Å, 1 C at 1.92 Å and 1 Li at 2.33 Å", "spin_on_each_atom": {"HSE06": 0.006, "DD-PBE0": 0.006, "r²SCAN": 0.004, "PBEsol": 0.008}, "spin_in_its_sphere_in_HSE06": {"s": -0.007, "p": -0.005, "d": 0.011}, "isotropic_a_MHz": {"HSE06": -140, "DD-PBE0": -141, "r²SCAN": -142, "PBEsol": -124}, "axial_b_MHz": {"HSE06": 4.2, "DD-PBE0": 4.22, "r²SCAN": 4.5, "PBEsol": 3.92}, "principal_values_in_HSE06_MHz": [-144, -143, -131], "axis_of_b_in_HSE06": "0.33 0.92 0.22", "quadrupole_coupling_eQVzz/h_MHz": {"HSE06": 38.8, "DD-PBE0": 39.1, "r²SCAN": 37.5, "PBEsol": 36.5}, "η_in_HSE06": 0.9}, {"nucleus": "⁶⁹Ga", "count": 1, "place_Å": "-1.71 0.03 0.69", "from_the_nearest_atom_with_the_most_spin_Å": 2.0, "neighbours": "5 O at 1.89 to 2.14 Å, 1 C at 2.00 Å and 1 Li at 2.27 Å", "spin_on_each_atom": {"HSE06": -0.002, "DD-PBE0": -0.002, "r²SCAN": -0.004, "PBEsol": -0.001}, "spin_in_its_sphere_in_HSE06": {"s": -0.006, "p": -0.004, "d": 0.003}, "isotropic_a_MHz": {"HSE06": -118, "DD-PBE0": -118, "r²SCAN": -120, "PBEsol": -113}, "axial_b_MHz": {"HSE06": 2.77, "DD-PBE0": 2.8, "r²SCAN": 2.64, "PBEsol": 2.5}, "principal_values_in_HSE06_MHz": [-121, -119, -112], "axis_of_b_in_HSE06": "-0.65 0.76 0.07", "quadrupole_coupling_eQVzz/h_MHz": {"HSE06": -52.2, "DD-PBE0": -52.5, "r²SCAN": -50.7, "PBEsol": -48.7}, "η_in_HSE06": 0.21}, {"nucleus": "⁶⁹Ga", "count": 1, "place_Å": "0.18 -1.42 2.57", "from_the_nearest_atom_with_the_most_spin_Å": 2.05, "neighbours": "5 O at 1.95 to 2.17 Å and 1 C at 2.05 Å", "spin_on_each_atom": {"HSE06": 0.021, "DD-PBE0": 0.021, "r²SCAN": 0.019, "PBEsol": 0.02}, "spin_in_its_sphere_in_HSE06": {"s": 0.004, "p": 0.01, "d": 0.007}, "isotropic_a_MHz": {"HSE06": 74.3, "DD-PBE0": 74.6, "r²SCAN": 60.7, "PBEsol": 58.1}, "axial_b_MHz": {"HSE06": 11.0, "DD-PBE0": 11.0, "r²SCAN": 10.5, "PBEsol": 10.1}, "principal_values_in_HSE06_MHz": [96.3, 64.0, 62.6], "axis_of_b_in_HSE06": "-0.02 -0.34 0.94", "quadrupole_coupling_eQVzz/h_MHz": {"HSE06": -36.0, "DD-PBE0": -36.3, "r²SCAN": -35.0, "PBEsol": -33.5}, "η_in_HSE06": 0.07}, {"nucleus": "¹⁷O", "count": 1, "place_Å": "0.29 3.04 1.15", "from_the_nearest_atom_with_the_most_spin_Å": 3.09, "neighbours": "4 Ga at 1.87 to 2.12 Å", "spin_on_each_atom": {"HSE06": 0.039, "DD-PBE0": 0.039, "r²SCAN": 0.042, "PBEsol": 0.046}, "spin_in_its_sphere_in_HSE06": {"s": 0.002, "p": 0.031}, "isotropic_a_MHz": {"HSE06": -18.3, "DD-PBE0": -18.5, "r²SCAN": -19.3, "PBEsol": -16.0}, "core's_part_of_a_in_HSE06_MHz": 5.14, "axial_b_MHz": {"HSE06": -6.44, "DD-PBE0": -6.43, "r²SCAN": -6.92, "PBEsol": -7.24}, "principal_values_in_HSE06_MHz": [-31.2, -11.9, -11.8], "axis_of_b_in_HSE06": "-0.08 0.98 -0.20", "quadrupole_coupling_eQVzz/h_MHz": {"HSE06": -2.4, "DD-PBE0": -2.4, "r²SCAN": -2.3, "PBEsol": -2.31}, "η_in_HSE06": 0.09}, {"nucleus": "¹⁷O", "count": 1, "place_Å": "2.05 1.54 2.91", "from_the_nearest_atom_with_the_most_spin_Å": 3.03, "neighbours": "3 Ga at 1.84 to 1.96 Å", "spin_on_each_atom": {"HSE06": 0.027, "DD-PBE0": 0.027, "r²SCAN": 0.029, "PBEsol": 0.032}, "spin_in_its_sphere_in_HSE06": {"s": 0.003, "p": 0.021}, "isotropic_a_MHz": {"HSE06": -20.8, "DD-PBE0": -20.9, "r²SCAN": -21.2, "PBEsol": -19.2}, "core's_part_of_a_in_HSE06_MHz": 3.29, "axial_b_MHz": {"HSE06": -4.57, "DD-PBE0": -4.56, "r²SCAN": -4.88, "PBEsol": -5.12}, "principal_values_in_HSE06_MHz": [-29.9, -16.3, -16.1], "axis_of_b_in_HSE06": "0.68 0.29 0.67", "quadrupole_coupling_eQVzz/h_MHz": {"HSE06": 6.77, "DD-PBE0": 6.75, "r²SCAN": 6.62, "PBEsol": 6.65}, "η_in_HSE06": 0.09}], "agreement_between_methods": {"about": "Each is against HSE06. The overlap is 1 − Σ|s − s′|/Σ(|s| + |s′|) over all atoms, and is 1 where their spins are the same. The counts and the mean are over the shells above that have a principal value of 5 MHz or more in HSE06, and the mean is of the changes' sizes, in the principal value whose axis lies nearest to that of HSE06's largest. DD-PBE0 has nearly HSE06's share of exact exchange in this host, so their agreement is little test.", "DD-PBE0": {"overlap_of_the_atoms'_spins": 1.0, "shells_with_the_same_sign_of_a": "7 of 7", "same_strongest_shell": true, "mean_change_in_the_largest_principal_value_percent": 1}, "r²SCAN": {"overlap_of_the_atoms'_spins": 0.98, "shells_with_the_same_sign_of_a": "7 of 7", "same_strongest_shell": true, "mean_change_in_the_largest_principal_value_percent": 11}, "PBEsol": {"overlap_of_the_atoms'_spins": 0.93, "shells_with_the_same_sign_of_a": "7 of 7", "same_strongest_shell": true, "mean_change_in_the_largest_principal_value_percent": 6}}, "host_crystal": {"space_group": "C2/m", "primitive_cell_Å": ["0.0000 3.0398 0.0000", "-1.3888 0.0000 5.6410", "6.1283 -1.5199 0.0022"], "supercell_matrix": [[-2, -2, -1], [-4, 1, 0], [1, -1, -2]], "nearest_image_Å": 12.6}, "run_times": ["a rough start in PBEsol or PBEsol+U, an HSE06 relaxation, and the couplings in HSE06 and then in the three other methods, in VASP (171 atoms): 6,240 s on 32 vCPUs (AMD EPYC)."]}